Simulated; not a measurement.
{"formula": "YbPd5Al2", "space_group": "I4/mmm", "property": "relaxed structure and formation energy", "method": {"name": "r²SCAN", "program": "dft", "known_error": "On alloys and other crystals with few anions or none in our tests, it missed measured formation enthalpies by 0.05 eV per atom and volumes by 1.5% on average. Its competing phases and elements may have used any of our builds. Put on one zero, their energies agreed within 0.13 meV per atom in nine of ten, but about one magnetic run in fifty ended in another state."}, "notes": ["A learned potential took the relaxation's first steps, and DFT finished it. No distortion of lower symmetry was looked for, except any that an order of spins or orbitals brings, so the crystal may be unstable against one.", "The values with spin–orbit coupling rest on a further run, with no atom moved and the spins started along c. All the others leave it out.", "The hull is built from a list of measured and predicted phases of these elements, in the same method. Most of those were relaxed by a learned potential and then loosely by DFT, which in a few left the potential's cell as it was.", "In our tests the cohesive energies of 22 transition metals missed by 0.4 eV per atom on average, and a compound carries its elements' errors in proportion.", "The states at the Fermi level are averaged over about 0.1 eV.", "A label such as Pd1 counts that element's sites, in the structure's order.", "The formation energy is relative to fcc Yb, fcc Pd (ferromagnetic in r²SCAN, unlike the real metal; the moments lower that metal by about 10 meV per Pd atom) and fcc Al.", "Our list of phases has no other structure of this formula, so none was compared.", "r²SCAN binds trivalent Yb too weakly, by about 0.6 eV for each Yb atom beyond its usual error, and divalent YbCl₂ by 0.4, in our tests against measurement. It also puts Yb's filled 4f levels too high, which narrows the gap of a compound of divalent Yb or closes it.", "r²SCAN can give a metal moments that are too large, or that the real one lacks, and can choose the wrong order."], "caution": "Some of these results are doubtful; see the notes after them.", "values": {"formation_energy_eV_per_atom": -0.899, "energy_above_hull_meV_per_atom": 0, "cohesive_energy_eV_per_atom": 4.61, "band_gap_eV": 0.0, "states_at_fermi_level_per_eV_per_atom": 0.85, "unenhanced_sommerfeld_coefficient_mJ_per_K2_per_mol_of_atoms": 2.01, "density_g_per_cm3": 10.09, "volume_Å3_per_atom": 15.61, "magnetic_order": "antiferromagnetic", "kind_of_order_is_decided_in_this_method": false, "net_moment_μB_per_formula_unit": 0.0, "formation_energy_with_spin_orbit_eV_per_atom": -0.907, "band_gap_with_spin_orbit_eV": 0.0, "states_at_fermi_level_with_spin_orbit_per_eV_per_atom": 0.93, "dimensions_of_bonding": 3, "is_polar": false, "nearest_neighbours_Å": {"Pd–Al": 2.55, "Yb–Pd": 2.9}, "neighbours": {"Yb": "12 Pd (4 at 2.90 and 8 at 2.97 Å) [cuboctahedron]", "Pd1": "4 Yb at 2.90 Å and 8 Pd at 2.97 Å [cuboctahedron]", "Pd2": "4 Al (2 at 2.55 and 2 at 2.60 Å), 6 Pd (4 at 2.90 and 2 at 2.97 Å) and 2 Yb at 2.97 Å", "Al": "8 Pd (4 at 2.55 and 4 at 2.60 Å) and 4 Al at 2.91 Å [distorted cuboctahedron]"}, "shortest_distances_of_other_pairs_Å": {"Yb–Al": 3.74}, "lowest_mixture_of_other_formulas": [{"formula": "Pd2Al", "space_group": "Pnma", "share_of_atoms": 0.643, "formation_energy_eV_per_atom": -0.828, "structure_is_from": "the Materials Project"}, {"formula": "Yb2Pd3Al", "space_group": "R-3m", "share_of_atoms": 0.214, "formation_energy_eV_per_atom": -0.912, "structure_is_by_analogy": true}, {"formula": "Yb3Pd5", "space_group": "Cmcm", "share_of_atoms": 0.143, "formation_energy_eV_per_atom": -0.823, "structure_is_by_analogy": true}], "energy_above_that_mixture_meV_per_atom": -54}, "structure": {"cell": {"a": 4.108, "c": 14.805}, "sites": [["Yb", "2a", 0, 0, 0], ["Pd", "2b", 0, 0, 0.5], ["Pd", "8g", 0, 0.5, 0.145], ["Al", "4e", 0, 0, 0.2528]], "relaxed_in": "r²SCAN", "before_relaxation": {"source": "a guess, made by putting other elements into another crystal's structure, and relaxing or resizing it with learned potentials", "space_group": "I4/mmm", "cell": {"a": 4.11, "c": 14.799}, "sites": [["Yb", "2a", 0, 0, 0], ["Pd", "2b", 0, 0, 0.5], ["Pd", "8g", 0, 0.5, 0.1454], ["Al", "4e", 0, 0, 0.2524]]}}, "notes_on_the_results": {"notes": ["The relaxed crystal is itself among the listed phases, one built by analogy with a form of LuPd₅Al₂.", "The magnetic order is undecided, since the lowest states are too close to rank with confidence."]}, "run_times": {"relaxation_and_ground_state": ["The learned potential PET-MAD, first guess at the structure, which DFT may not use (8 atoms): 13 s on 4 vCPUs (AMD EPYC).", "r²SCAN single point, 7 runs: from 5 s (8 atoms, 243 k-points, light settings) to 18 s (8 atoms, 784 k-points, spin-polarised) on 4 vCPUs (AMD EPYC), summing to 77 s.", "r²SCAN single point, 3 runs (16 atoms, spin-polarised): from 8 s to 11 s (both of those: 144 k-points, light settings) on 16 vCPUs (AMD EPYC), summing to 27 s.", "r²SCAN relaxation, 2 runs (8 atoms, spin-polarised): 9 s (400 k-points, 5 steps) and 9 s (800 k-points, 4 steps) on 16 vCPUs (AMD EPYC).", "r²SCAN single point with band energies (16 atoms, 392 k-points, bands at 103 k-points, spin-polarised): 18 s on 16 vCPUs (AMD EPYC).", "r²SCAN single point with density of states (16 atoms, 98 k-points, 784-point k-mesh for the density of states, spin-polarised): 12 s on 16 vCPUs (AMD EPYC).", "r²SCAN+SOC single point with density of states (16 atoms, 98 k-points, 784-point k-mesh for the density of states): 41 s on 16 vCPUs (AMD EPYC).", "Together these used 37 vCPU-minutes."]}}